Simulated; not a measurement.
{"material": "amorphous SiO₂/largely crystalline HfO₂ with an oxide layer of Ga", "family": "dipole layers between amorphous silica and largely crystalline hafnia", "design": {"dopant": "Ga", "codopant": null, "share": 50}, "added_cations_1e14_per_cm2": {"Ga": 7.26}, "method": "Learned potentials made this structure. NEP89 quenched the two films, and PET-MAD relaxed them, and then, with every mass set to 25 u, melted the middle of the stack at 5000 K, held it at 3200 K for 4.5 ps, cooled it to 1400 K in 9 ps and then to 100 K, and relaxed it. r²SCAN at 500 eV (PAW, Γ point, dipole correction) then relaxed it for up to 12 steps, towards 0.12 eV/Å. Atoms tagged 0 stayed where the potentials put them, and those tagged 2 moved as one body. The undoped stacks' and crystalline oxides' values were calculated beforehand in the DFT code, with the same PAW files. A threshold shift is the vacuum step of a blank, which is the same stack with a layer of HfO₂, less this stack's.", "check_against_measurements": "This method missed its check: for six elements, differences between mean shifts were 0.32 V off, where 0.25 was allowed and predicting no change gives 0.44. That supports a large change's direction, and not its size. The other quantities are unchecked. No measured shift was compared for Ga.", "limits": "There is no silicon channel, gate metal or fixed charge, and the layer was put at the interface by hand. The potentials have no explicit long-range electrostatics. PET-MAD's energies favour large dipoles more than r²SCAN's do, so it probably exaggerates differences between layers. The slab's free faces can set its gap. The melt's height is fixed by an assumed volume for each oxide, which the added thickness mostly repeats.", "note": "This is one small glass. Its step scatters from glass to glass by 0.6 to 1.2 V, depending on the layer, so only the mean of many is a prediction. A state's shares are as the DFT code divides it among the atoms, and another division would give other shares.", "zero_of_the_shifts": "The blank only adds HfO₂ to HfO₂, which should shift nothing, yet its vacuum step lies 0.26 ± 0.05 V from that of the stack with no layer, for an unknown cause. So the zero of these shifts is unsure by about that much, and those from the blank were mostly more negative than the measured ones.", "threshold_shift_of_all_cells_V": {"mean": 0.137, "standard_error": 0.067, "cells": 128, "mean_from_the_stack_with_no_layer": 0.402}, "r2SCAN": {"vacuum_step_hafnia_less_silica_eV": -1.942, "slab_gap_eV": 4.152, "highest_filled_state_shares": {"O": 0.95, "Si": 0.0, "Hf": 0.05, "Ga": 0.0}, "lowest_empty_state_shares": {"O": 0.55, "Si": 0.02, "Hf": 0.18, "Ga": 0.24}, "threshold_shift_V": 0.839, "largest_force_left_eV_per_angstrom": 0.046, "dopants": {"Ga": {"effective_coordination_number": 3.95, "oxygen_bond_angstrom": 1.866, "share_of_its_oxygens_on_Si": 0.36, "share_of_its_oxygens_on_Hf": 0.64}}, "Si_O_Si_bridges": 42, "oxygens_on_one_Si": 12, "O_O_bonds": 0}, "structure_from_the_learned_potentials": {"cell_angstrom": [10.5, 10.5, 29.0], "elements": "O Si O Si O O Si Si O Si O Si O O O O Si O O O O Si Si O O O Si O O O O O Si O O O O Si O O O O Si O O Si Si Si O O O Si O O Si O O O O O O Si Si O O O O O Si Si Si Si O O O O O Hf O Hf O Hf O O O O Hf O O O Hf O O O Hf Hf O O O O O Hf O O O Hf O O O O O Hf Hf Hf Hf Hf Hf O O Hf O O O O Hf Hf O Hf O O Hf O Hf O O O O Hf Hf Hf O O O O O Ga Ga O O Ga Ga O Ga Ga O O O O Ga O O O O Ga", "tags": "11000111100000111010100001100110101010001001010000001100100111111111110012121112111122121221121111122122122212211212212221221212222211112212121111111111111111111111", "positions_angstrom": [[1.742, 8.449, 11.058], [0.117, 4.299, 12.941], [5.775, 4.204, 5.757], [0.482, 7.724, 6.4], [7.397, 4.171, 7.766], [2.938, 3.741, 10.16], [6.844, 1.165, 10.854], [1.845, 8.671, 12.678], [5.026, 6.289, 14.153], [7.151, 4.893, 6.32], [1.87, 5.605, 8.635], [2.647, 4.184, 8.646], [4.549, 8.046, 6.658], [10.038, 4.964, 7.631], [6.887, 2.472, 9.863], [5.485, 6.183, 11.414], [6.401, 6.448, 10.079], [0.224, 9.252, 5.855], [7.701, 5.499, 10.433], [6.677, 8.81, 7.771], [6.575, 4.404, 13.286], [1.114, 0.074, 6.308], [10.056, 5.0, 6.0], [2.691, 8.866, 8.561], [0.391, 0.531, 7.676], [8.763, 7.589, 11.961], [2.781, 3.79, 11.76], [0.072, 7.45, 7.975], [1.223, 1.496, 5.527], [10.194, 6.052, 10.142], [0.379, 0.575, 12.061], [8.544, 4.627, 5.496], [2.784, 9.272, 10.085], [0.797, 4.043, 5.52], [2.495, 2.258, 12.221], [3.434, 2.932, 5.811], [6.941, 10.354, 9.921], [5.918, 7.465, 7.289], [4.088, 4.281, 7.91], [10.306, 6.548, 5.518], [4.062, 4.348, 12.539], [8.363, 1.619, 7.861], [0.286, 5.98, 8.656], [1.49, 4.67, 12.155], [2.669, 10.062, 6.361], [5.303, 5.351, 12.842], [9.507, 0.617, 8.484], [7.537, 9.067, 9.116], [5.611, 6.534, 8.581], [2.092, 7.518, 6.348], [8.942, 9.605, 8.588], [4.738, 3.371, 6.714], [0.397, 4.472, 14.529], [9.838, 1.389, 9.901], [7.131, 2.637, 8.251], [1.788, 3.089, 7.773], [9.438, 5.315, 12.545], [5.706, 2.26, 7.484], [6.842, 6.506, 6.352], [2.926, 7.735, 13.365], [4.294, 9.047, 10.584], [9.694, 1.547, 11.513], [2.662, 0.28, 16.616], [7.232, 7.845, 10.068], [1.389, 0.865, 17.407], [5.536, 1.061, 11.789], [0.481, 8.705, 13.467], [2.384, 0.372, 10.282], [1.948, 0.829, 11.781], [8.986, 6.154, 11.233], [1.808, 2.898, 6.136], [3.081, 8.616, 6.996], [2.694, 10.192, 12.735], [2.015, 8.931, 23.5], [9.103, 5.24, 19.636], [5.515, 8.929, 23.496], [4.042, 7.748, 17.425], [0.17, 6.8, 19.314], [2.056, 7.705, 19.093], [3.766, 2.532, 23.062], [9.044, 0.194, 16.809], [3.715, 1.351, 19.411], [2.215, 6.71, 15.858], [2.059, 2.568, 19.725], [3.768, 4.001, 21.672], [7.268, 4.0, 21.681], [5.468, 4.069, 18.232], [2.024, 6.488, 23.445], [1.866, 5.284, 19.806], [0.265, 4.004, 21.684], [7.265, 2.527, 23.067], [2.036, 0.076, 19.9], [7.789, 2.708, 18.243], [9.015, 6.487, 23.452], [3.826, 6.698, 19.317], [0.455, 1.173, 19.247], [5.513, 10.486, 19.796], [7.204, 5.35, 17.822], [7.364, 8.284, 17.698], [2.019, 3.68, 23.492], [7.27, 1.275, 21.481], [9.009, 4.253, 17.801], [3.774, 6.53, 21.486], [0.258, 1.278, 21.486], [8.18, 9.14, 14.655], [5.518, 5.119, 21.969], [0.263, 9.25, 21.687], [7.268, 6.528, 21.49], [5.538, 7.845, 19.48], [3.764, 9.249, 21.68], [9.014, 3.679, 23.5], [4.036, 7.78, 14.97], [1.978, 3.944, 18.326], [3.767, 7.781, 23.073], [5.448, 9.2, 17.916], [0.265, 7.783, 23.08], [9.016, 5.12, 21.976], [3.484, 1.175, 15.543], [5.517, 1.236, 23.432], [7.266, 7.78, 23.076], [3.764, 1.275, 21.481], [9.031, 0.483, 19.738], [7.268, 9.247, 21.682], [5.517, 6.485, 23.446], [8.969, 8.744, 16.606], [0.264, 2.532, 23.07], [0.124, 8.118, 17.57], [5.516, 10.363, 21.963], [0.268, 6.53, 21.495], [9.014, 8.931, 23.504], [2.014, 10.367, 21.969], [5.513, 3.678, 23.493], [7.324, 6.795, 19.341], [5.46, 9.123, 15.89], [3.779, 10.484, 17.841], [9.022, 7.782, 19.679], [2.014, 1.24, 23.437], [9.014, 10.367, 21.97], [7.125, 1.25, 19.427], [2.019, 5.12, 21.97], [0.317, 5.38, 17.446], [9.012, 1.237, 23.443], [5.517, 2.583, 19.607], [5.562, 5.361, 19.844], [5.294, 9.128, 13.488], [2.005, 8.013, 17.206], [4.68, 9.988, 12.053], [8.155, 1.183, 11.866], [3.74, 2.709, 17.818], [7.918, 1.543, 16.474], [6.904, 3.582, 14.812], [6.604, 1.316, 14.988], [5.034, 1.731, 16.256], [9.314, 8.014, 13.609], [9.592, 7.114, 15.274], [3.737, 5.152, 18.03], [5.657, 3.488, 16.194], [6.31, 0.766, 17.463], [6.512, 9.936, 14.572], [10.06, 2.906, 12.308], [8.415, 3.284, 15.832], [0.029, 2.99, 18.328], [2.405, 9.328, 15.944], [0.554, 5.982, 15.549]]}, "structure_after_r2SCAN": {"cell_angstrom": [10.5, 10.5, 29.0], "elements": "O Si O Si O O Si Si O Si O Si O O O O Si O O O O Si Si O O O Si O O O O O Si O O O O Si O O O O Si O O Si Si Si O O O Si O O Si O O O O O O Si Si O O O O O Si Si Si Si O O O O O Hf O Hf O Hf O O O O Hf O O O Hf O O O Hf Hf O O O O O Hf O O O Hf O O O O O Hf Hf Hf Hf Hf Hf O O Hf O O O O Hf Hf O Hf O O Hf O Hf O O O O Hf Hf Hf O O O O O Ga Ga O O Ga Ga O Ga Ga O O O O Ga O O O O Ga", "tags": "11000111100000111010100001100110101010001001010000001100100111111111110012121112111122121221121111122122122212211212212221221212222211112212121111111111111111111111", "positions_angstrom": [[1.814, 8.343, 11.006], [0.16, 4.189, 12.857], [5.775, 4.204, 5.757], [0.482, 7.724, 6.4], [7.397, 4.171, 7.766], [2.937, 3.643, 10.128], [6.841, 1.17, 10.842], [2.04, 8.474, 12.614], [5.312, 5.978, 14.017], [7.151, 4.893, 6.32], [1.87, 5.605, 8.635], [2.647, 4.184, 8.646], [4.549, 8.046, 6.658], [10.038, 4.964, 7.631], [6.907, 2.482, 9.866], [5.522, 5.98, 11.311], [6.437, 6.418, 10.035], [0.224, 9.252, 5.855], [7.768, 5.491, 10.346], [6.677, 8.81, 7.771], [6.711, 4.047, 12.969], [1.114, 0.074, 6.308], [10.056, 5.0, 6.0], [2.691, 8.866, 8.561], [0.391, 0.531, 7.676], [8.835, 7.533, 11.891], [2.803, 3.659, 11.724], [0.072, 7.45, 7.975], [1.223, 1.496, 5.527], [10.264, 5.986, 10.154], [0.352, 0.463, 12.138], [8.544, 4.627, 5.496], [2.806, 9.252, 10.069], [0.797, 4.043, 5.52], [2.461, 2.152, 12.238], [3.434, 2.932, 5.811], [6.939, 10.361, 9.912], [5.918, 7.465, 7.289], [4.088, 4.281, 7.91], [10.306, 6.548, 5.518], [4.117, 4.15, 12.488], [8.363, 1.619, 7.861], [0.286, 5.98, 8.656], [1.533, 4.586, 12.095], [2.669, 10.062, 6.361], [5.445, 5.059, 12.681], [9.507, 0.617, 8.484], [7.537, 9.067, 9.116], [5.611, 6.534, 8.581], [2.092, 7.518, 6.348], [8.942, 9.605, 8.588], [4.738, 3.371, 6.714], [0.48, 4.238, 14.438], [9.861, 1.322, 9.916], [7.131, 2.637, 8.251], [1.788, 3.089, 7.773], [9.497, 5.259, 12.522], [5.706, 2.26, 7.484], [6.842, 6.506, 6.352], [3.207, 7.537, 13.13], [4.333, 9.075, 10.51], [9.698, 1.438, 11.516], [3.017, -0.053, 16.24], [7.207, 7.851, 10.081], [1.772, 0.591, 17.016], [5.521, 1.084, 11.761], [0.719, 8.406, 13.47], [2.321, 0.313, 10.311], [1.927, 0.706, 11.831], [9.033, 6.089, 11.191], [1.808, 2.898, 6.136], [3.081, 8.616, 6.996], [2.749, 10.059, 12.721], [2.345, 8.447, 23.119], [9.397, 4.796, 19.303], [5.846, 8.445, 23.114], [4.325, 7.387, 17.119], [0.51, 6.375, 18.988], [2.394, 7.271, 18.828], [4.096, 2.047, 22.681], [9.458, -0.051, 16.642], [4.03, 0.932, 19.043], [2.488, 6.407, 15.597], [2.373, 2.136, 19.358], [4.098, 3.517, 21.29], [7.598, 3.516, 21.299], [5.821, 3.634, 17.876], [2.354, 6.004, 23.063], [2.23, 4.826, 19.441], [0.595, 3.52, 21.302], [7.595, 2.043, 22.685], [2.337, -0.358, 19.495], [8.09, 2.359, 17.926], [9.345, 6.003, 23.07], [4.148, 6.234, 18.961], [0.761, 0.75, 18.837], [5.854, 10.044, 19.42], [7.532, 4.977, 17.452], [7.678, 7.965, 17.448], [2.349, 3.195, 23.11], [7.6, 0.79, 21.099], [9.326, 3.877, 17.426], [4.104, 6.045, 21.104], [0.588, 0.794, 21.104], [8.483, 8.94, 14.541], [5.848, 4.634, 21.587], [0.593, 8.765, 21.305], [7.599, 6.043, 21.108], [5.842, 7.388, 19.147], [4.094, 8.765, 21.298], [9.344, 3.194, 23.118], [4.304, 7.479, 14.747], [2.312, 3.499, 17.958], [4.097, 7.296, 22.691], [5.767, 8.79, 17.619], [0.595, 7.298, 22.698], [9.346, 4.635, 21.594], [3.863, 0.794, 15.151], [5.847, 0.751, 23.051], [7.596, 7.295, 22.695], [4.095, 0.79, 21.099], [9.358, 0.034, 19.395], [7.598, 8.762, 21.3], [5.847, 6.001, 23.064], [9.307, 8.483, 16.449], [0.594, 2.047, 22.689], [0.499, 7.87, 17.338], [5.847, 9.879, 21.582], [0.598, 6.046, 21.113], [9.344, 8.446, 23.123], [2.344, 9.882, 21.587], [5.843, 3.193, 23.111], [7.641, 6.368, 18.993], [5.781, 8.745, 15.603], [4.119, 10.112, 17.462], [9.348, 7.342, 19.313], [2.344, 0.755, 23.055], [9.344, 9.882, 21.588], [7.465, 0.831, 19.047], [2.349, 4.636, 21.588], [0.599, 5.084, 17.198], [9.342, 0.752, 23.062], [5.837, 2.135, 19.254], [5.894, 4.902, 19.48], [5.542, 8.914, 13.201], [2.345, 7.716, 16.961], [4.756, 9.961, 11.994], [8.147, 1.124, 11.866], [4.081, 2.293, 17.464], [8.272, 1.191, 16.124], [7.181, 3.145, 14.422], [6.945, 0.99, 14.651], [5.385, 1.348, 15.91], [9.536, 7.769, 13.509], [9.796, 6.841, 15.153], [4.08, 4.726, 17.645], [5.972, 3.108, 15.845], [6.662, 0.377, 17.099], [6.799, 9.598, 14.294], [10.055, 2.837, 12.221], [8.701, 2.917, 15.472], [0.345, 2.608, 17.957], [2.717, 8.985, 15.628], [0.802, 5.767, 15.368]]}, "run_times": ["melt and quench of 2 cells with the learned potential PET-MAD, 64 runs (164 atoms): 2,658 to 6,344 s each on 4 vCPUs (AMD EPYC, Intel Xeon).", "r²SCAN relaxation, 128 runs (164 atoms): 89 to 1,094 s each on 16 vCPUs (AMD EPYC, Intel Xeon).", "HSE06 single point, 4 runs (164 atoms): 358 to 728 s each on 16 vCPUs (AMD EPYC, Intel Xeon)."]}